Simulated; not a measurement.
{"series": "Monolayers with Re on the site of a cation beside a vacancy on the site of an anion", "what_changes": "the host", "about": "These values are gathered from the members' own records, and the series may have further members that aren't given here. A pair of members is compared in the methods that have both. The methods disagree on it if two put it in opposite orders, each by more than any stated margin, and it's otherwise too close to tell if one is within that margin. Signs are counted likewise. A percentage is null where the mean size is within the margin. Agreement between methods doesn't show that they're right.", "quantities": [{"quantity": "the neutral defect's formation energy, with every element from its own phase, in eV", "methods_and_checks": ["Plane-wave DFT, of single defects or pairs in free-standing monolayers, in cells of 72 to 252 sites at Γ, with no spin–orbit coupling. Each charge's lowest shape and spin was searched for, and charged cells are corrected to a lone defect. HSE06, r²SCAN+rVV10 and rev-vdW-DF2 are relaxed on their own lattices. The screened hybrid, whose exact exchange follows the sheet's screening, is a single point on HSE06's structure. X_Y is X on a site of Y, v a vacancy, ad an adatom and i an interstitial. The levels missed their lab check, by about 15% of the gap against 12 that were measured on substrates, and ordered those no better than chance. HSE06's type of doping was right in 24 of 26 cases. No formation energy was checked against a measurement."], "members": [{"member": "Re_Mo–v_S in MoS₂", "note": "Its reservoir is a metal that HSE06 suits poorly.", "HSE06": 3.85, "r²SCAN+rVV10": 4.04, "rev-vdW-DF2": 3.93}, {"member": "Re_W–v_Se in WSe₂", "note": "Its reservoir is a metal that HSE06 suits poorly.", "HSE06": 3.64, "r²SCAN+rVV10": 3.71, "rev-vdW-DF2": 3.56}, {"member": "Re_Mo–v_Se in MoSe₂", "note": "Its reservoir is a metal that HSE06 suits poorly.", "HSE06": 3.83, "r²SCAN+rVV10": 4.0, "rev-vdW-DF2": 3.81}, {"member": "Re_Mo–v_Te in MoTe₂", "note": "Its reservoir is a metal that HSE06 suits poorly.", "HSE06": 3.48, "r²SCAN+rVV10": 3.62, "rev-vdW-DF2": 3.48}, {"member": "Re_B–v_N in h-BN", "note": "Its reservoir is a metal that HSE06 suits poorly.", "HSE06": 10.92, "r²SCAN+rVV10": 11.2, "rev-vdW-DF2": 10.9}, {"member": "Re_Hf–v_S in HfS₂", "note": "Its reservoir is a metal that HSE06 suits poorly.", "HSE06": 7.6, "r²SCAN+rVV10": 7.95, "rev-vdW-DF2": 7.22}, {"member": "Re_Zr–v_S in ZrS₂", "note": "Its reservoir is a metal that HSE06 suits poorly.", "HSE06": 7.17, "r²SCAN+rVV10": 7.55, "rev-vdW-DF2": 6.87}, {"member": "Re_Hf–v_Se in HfSe₂", "note": "Its reservoir is a metal that HSE06 suits poorly. The defect overlaps its images, so this value depends on the cell's size. In r²SCAN+rVV10 it moves by +0.19 eV from Γ to the zone's boundary.", "HSE06": 7.1, "r²SCAN+rVV10": 7.38, "rev-vdW-DF2": 6.56}, {"member": "Re_Zr–v_Se in ZrSe₂", "note": "Its reservoir is a metal that HSE06 suits poorly. The defect overlaps its images, so this value depends on the cell's size. In r²SCAN+rVV10 it moves by +0.19 eV from Γ to the zone's boundary.", "HSE06": 6.76, "r²SCAN+rVV10": 7.11, "rev-vdW-DF2": 6.29}, {"member": "Re_Pt–v_Se in PtSe₂", "note": "Its reservoir is a metal that HSE06 suits poorly. The defect overlaps its images, so this value depends on the cell's size. In r²SCAN+rVV10 it moves by +0.16 eV from Γ to the zone's boundary.", "HSE06": 3.54, "r²SCAN+rVV10": 3.53, "rev-vdW-DF2": 3.62}, {"member": "Re_W–v_S in WSSe", "note": "Its reservoir is a metal that HSE06 suits poorly.", "HSE06": 4.13, "r²SCAN+rVV10": 4.25, "rev-vdW-DF2": 4.14}], "agreement": {"margin": 0.1, "all methods": {"on_each_member's_sign": {"agree": 11, "disagree": 0}, "on_each_pair's_order": {"agree": 50, "disagree": 0, "too_close_to_tell": 5}}, "r²SCAN+rVV10 against HSE06": {"on_each_member's_sign": {"agree": 11, "disagree": 0}, "on_each_pair's_order": {"agree": 50, "disagree": 0, "too_close_to_tell": 5}, "mean_difference": 0.211, "mean_absolute_difference_as_percent_of_the_mean_size": 3.8, "mean_absolute_difference_in_changes_between_members_as_percent_of_their_mean_size": 5.6}, "rev-vdW-DF2 against HSE06": {"on_each_member's_sign": {"agree": 11, "disagree": 0}, "on_each_pair's_order": {"agree": 50, "disagree": 0, "too_close_to_tell": 5}, "mean_difference": -0.149, "mean_absolute_difference_as_percent_of_the_mean_size": 3.2, "mean_absolute_difference_in_changes_between_members_as_percent_of_their_mean_size": 9.7}}}, {"quantity": "the (+1/0) level, in eV above the middle of each method's own gap", "methods_and_checks": ["Plane-wave DFT, of single defects or pairs in free-standing monolayers, in cells of 72 to 252 sites at Γ, with no spin–orbit coupling. Each charge's lowest shape and spin was searched for, and charged cells are corrected to a lone defect. HSE06, r²SCAN+rVV10 and rev-vdW-DF2 are relaxed on their own lattices. The screened hybrid, whose exact exchange follows the sheet's screening, is a single point on HSE06's structure. X_Y is X on a site of Y, v a vacancy, ad an adatom and i an interstitial. The levels missed their lab check, by about 15% of the gap against 12 that were measured on substrates, and ordered those no better than chance. HSE06's type of doping was right in 24 of 26 cases. No formation energy was checked against a measurement."], "members": [{"member": "Re_Mo–v_S in MoS₂", "note": "HSE06's gap is 2.22 eV.", "HSE06": -0.46, "screened hybrid": -0.43, "r²SCAN+rVV10": -0.43, "rev-vdW-DF2": -0.37}, {"member": "Re_W–v_Se in WSe₂", "note": "HSE06's gap is 2.08 eV.", "HSE06": -0.61, "screened hybrid": -0.59, "r²SCAN+rVV10": -0.57, "rev-vdW-DF2": -0.5}, {"member": "Re_Mo–v_Se in MoSe₂", "note": "HSE06's gap is 1.98 eV.", "HSE06": -0.51, "screened hybrid": -0.46, "r²SCAN+rVV10": -0.44, "rev-vdW-DF2": -0.37}, {"member": "Re_Mo–v_Te in MoTe₂", "note": "HSE06's gap is 1.57 eV.", "HSE06": -0.48, "screened hybrid": -0.4, "r²SCAN+rVV10": -0.39, "rev-vdW-DF2": -0.27}, {"member": "Re_B–v_N in h-BN", "note": "HSE06's gap is 5.67 eV.", "HSE06": -1.87, "screened hybrid": -1.69, "r²SCAN+rVV10": -2.08, "rev-vdW-DF2": -1.93}, {"member": "Re_Hf–v_S in HfS₂", "note": "HSE06's gap is 2.18 eV.", "HSE06": 0.23, "screened hybrid": 0.21, "r²SCAN+rVV10": 0.12, "rev-vdW-DF2": -0.07}, {"member": "Re_Zr–v_S in ZrS₂", "note": "HSE06's gap is 2.05 eV.", "HSE06": 0.27, "screened hybrid": 0.24, "r²SCAN+rVV10": 0.2, "rev-vdW-DF2": 0.02}, {"member": "Re_Hf–v_Se in HfSe₂", "note": "HSE06's gap is 1.36 eV.", "HSE06": -0.03, "screened hybrid": -0.05, "r²SCAN+rVV10": -0.1, "rev-vdW-DF2": -0.24}, {"member": "Re_Zr–v_Se in ZrSe₂", "note": "HSE06's gap is 1.21 eV.", "HSE06": 0.01, "screened hybrid": -0.01, "r²SCAN+rVV10": -0.02, "rev-vdW-DF2": -0.17}, {"member": "Re_Pt–v_Se in PtSe₂", "note": "HSE06's gap is 1.98 eV. At the charge +1, r²SCAN+rVV10 has another shape or spin than HSE06, and rev-vdW-DF2 starts from that.", "HSE06": -0.53, "screened hybrid": -0.49, "r²SCAN+rVV10": -0.53, "rev-vdW-DF2": -0.1}, {"member": "Re_W–v_S in WSSe", "note": "HSE06's gap is 2.24 eV.", "HSE06": -0.51, "screened hybrid": -0.49, "r²SCAN+rVV10": -0.46, "rev-vdW-DF2": -0.42}], "agreement": {"margin": 0.1, "all methods": {"on_each_member's_sign": {"agree": 6, "disagree": 0, "too_close_to_tell": 5}, "on_each_pair's_order": {"agree": 34, "disagree": 2, "too_close_to_tell": 19}}, "screened hybrid against HSE06": {"on_each_member's_sign": {"agree": 9, "disagree": 0, "too_close_to_tell": 2}, "on_each_pair's_order": {"agree": 40, "disagree": 0, "too_close_to_tell": 15}, "mean_difference": 0.03, "mean_absolute_difference_as_percent_of_the_mean_size": 9.3, "mean_absolute_difference_in_changes_between_members_as_percent_of_their_mean_size": 10.7}, "r²SCAN+rVV10 against HSE06": {"on_each_member's_sign": {"agree": 9, "disagree": 0, "too_close_to_tell": 2}, "on_each_pair's_order": {"agree": 40, "disagree": 0, "too_close_to_tell": 15}, "mean_difference": -0.0191, "mean_absolute_difference_as_percent_of_the_mean_size": 14.0, "mean_absolute_difference_in_changes_between_members_as_percent_of_their_mean_size": 17.1}, "rev-vdW-DF2 against HSE06": {"on_each_member's_sign": {"agree": 6, "disagree": 0, "too_close_to_tell": 5}, "on_each_pair's_order": {"agree": 34, "disagree": 1, "too_close_to_tell": 20}, "mean_difference": 0.00636, "mean_absolute_difference_as_percent_of_the_mean_size": 37.6, "mean_absolute_difference_in_changes_between_members_as_percent_of_their_mean_size": 43.6}}}, {"quantity": "the (0/-1) level, in eV above the middle of each method's own gap", "methods_and_checks": ["Plane-wave DFT, of single defects or pairs in free-standing monolayers, in cells of 72 to 252 sites at Γ, with no spin–orbit coupling. Each charge's lowest shape and spin was searched for, and charged cells are corrected to a lone defect. HSE06, r²SCAN+rVV10 and rev-vdW-DF2 are relaxed on their own lattices. The screened hybrid, whose exact exchange follows the sheet's screening, is a single point on HSE06's structure. X_Y is X on a site of Y, v a vacancy, ad an adatom and i an interstitial. The levels missed their lab check, by about 15% of the gap against 12 that were measured on substrates, and ordered those no better than chance. HSE06's type of doping was right in 24 of 26 cases. No formation energy was checked against a measurement."], "members": [{"member": "Re_Mo–v_S in MoS₂", "note": "HSE06's gap is 2.22 eV.", "HSE06": 0.65, "screened hybrid": 0.72, "r²SCAN+rVV10": 0.71, "rev-vdW-DF2": 0.79}, {"member": "Re_W–v_Se in WSe₂", "note": "HSE06's gap is 2.08 eV.", "HSE06": 0.52, "screened hybrid": 0.55, "r²SCAN+rVV10": 0.55, "rev-vdW-DF2": 0.47}, {"member": "Re_Mo–v_Se in MoSe₂", "note": "HSE06's gap is 1.98 eV.", "HSE06": 0.49, "screened hybrid": 0.56, "r²SCAN+rVV10": 0.57, "rev-vdW-DF2": 0.66}, {"member": "Re_Mo–v_Te in MoTe₂", "note": "HSE06's gap is 1.57 eV.", "HSE06": 0.33, "screened hybrid": 0.41, "r²SCAN+rVV10": 0.41, "rev-vdW-DF2": 0.53}, {"member": "Re_B–v_N in h-BN", "note": "HSE06's gap is 5.67 eV.", "HSE06": 1.21, "screened hybrid": 1.25, "r²SCAN+rVV10": 0.99, "rev-vdW-DF2": 1.49}, {"member": "Re_Hf–v_S in HfS₂", "note": "HSE06's gap is 2.18 eV.", "HSE06": 0.77, "screened hybrid": 0.75, "r²SCAN+rVV10": 0.62, "rev-vdW-DF2": 0.41}, {"member": "Re_Zr–v_S in ZrS₂", "note": "HSE06's gap is 2.05 eV.", "HSE06": 0.73, "screened hybrid": 0.7, "r²SCAN+rVV10": 0.63, "rev-vdW-DF2": 0.39}, {"member": "Re_Hf–v_Se in HfSe₂", "note": "HSE06's gap is 1.36 eV.", "HSE06": 0.4, "screened hybrid": 0.38, "r²SCAN+rVV10": 0.3, "rev-vdW-DF2": 0.07}, {"member": "Re_Zr–v_Se in ZrSe₂", "note": "HSE06's gap is 1.21 eV.", "HSE06": 0.37, "screened hybrid": 0.35, "r²SCAN+rVV10": 0.32, "rev-vdW-DF2": 0.08}, {"member": "Re_Pt–v_Se in PtSe₂", "note": "HSE06's gap is 1.98 eV.", "HSE06": 0.57, "screened hybrid": 0.63, "r²SCAN+rVV10": 0.6, "rev-vdW-DF2": 0.55}, {"member": "Re_W–v_S in WSSe", "note": "HSE06's gap is 2.24 eV.", "HSE06": 0.68, "screened hybrid": 0.71, "r²SCAN+rVV10": 0.7, "rev-vdW-DF2": 0.62}], "agreement": {"margin": 0.1, "all methods": {"on_each_member's_sign": {"agree": 9, "disagree": 0, "too_close_to_tell": 2}, "on_each_pair's_order": {"agree": 28, "disagree": 7, "too_close_to_tell": 20}}, "screened hybrid against HSE06": {"on_each_member's_sign": {"agree": 11, "disagree": 0}, "on_each_pair's_order": {"agree": 39, "disagree": 0, "too_close_to_tell": 16}, "mean_difference": 0.0264, "mean_absolute_difference_as_percent_of_the_mean_size": 7.0, "mean_absolute_difference_in_changes_between_members_as_percent_of_their_mean_size": 18.0}, "r²SCAN+rVV10 against HSE06": {"on_each_member's_sign": {"agree": 11, "disagree": 0}, "on_each_pair's_order": {"agree": 34, "disagree": 0, "too_close_to_tell": 21}, "mean_difference": -0.0291, "mean_absolute_difference_as_percent_of_the_mean_size": 13.7, "mean_absolute_difference_in_changes_between_members_as_percent_of_their_mean_size": 43.2}, "rev-vdW-DF2 against HSE06": {"on_each_member's_sign": {"agree": 9, "disagree": 0, "too_close_to_tell": 2}, "on_each_pair's_order": {"agree": 28, "disagree": 7, "too_close_to_tell": 20}, "mean_difference": -0.06, "mean_absolute_difference_as_percent_of_the_mean_size": 33.3, "mean_absolute_difference_in_changes_between_members_as_percent_of_their_mean_size": 103.5}}}]}